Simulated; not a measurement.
{"formula": "TaNb2O6", "space_group": "P4_2/mnm", "property": "shifts of the vibrations at Γ with pressure", "method": {"name": "harmonic modes at Γ, from force constants by perturbation theory in r²SCAN, in cells with 2% less and more volume, with the shape and atoms relaxed", "program": "The DFT code, with our own scripts for the modes and their slopes", "known_error": "In our only test on a metal, Sb, the slope was nearly twice the measured one, while in 14 insulators without moments, half of 62 measured slopes, all under 10 cm⁻¹ per GPa, were met within 0.4."}, "notes": ["A Grüneisen parameter is −d ln ν/d ln V, and a slope is that times the frequency over the bulk modulus, both at zero pressure and 0 K.", "In our tests, two codes' Grüneisen parameters differed by up to 0.15 for lines above 170 cm⁻¹, and mostly by up to 0.4 for those from 90 to 150, and none under 90 was compared. For a line near 90 cm⁻¹ that pressure softens fast, they were −5.9 and −4.4.", "In our tests on 20 non-magnetic metals in r²SCAN, 1.5 times the k-points along each axis changed the highest line's Grüneisen parameter by 3% or less in 18, and by 10 and 14% in the other two.", "The k-points can move a metal's low modes far: in our tests a denser mesh raised one by half in one metal, and made a large imaginary one real in another.", "The values leave out spin–orbit coupling."], "caution": "Some of these results are doubtful; see the notes after them.", "values": {"highest_mode_slope_cm-1_per_GPa": 5.3, "highest_mode_gruneisen_parameter": 1.55, "least_gruneisen_parameter_of_modes_from_50_cm-1": -11.7, "modes": [{"frequency_cm-1": 65, "symmetry": "Eu", "allowed_in": "infrared", "gruneisen_parameter": 2.8, "slope_cm-1_per_GPa": 0.8, "kinetic_energy_and_motion": "Ta 69%, Nb 24%"}, {"frequency_cm-1": 71, "symmetry": "B1u", "allowed_in": "neither Raman nor infrared", "gruneisen_parameter": -11.7, "slope_cm-1_per_GPa": -3.4, "kinetic_energy_and_motion": "Ta 75%"}, {"frequency_cm-1": 119, "symmetry": "B1g", "allowed_in": "Raman", "gruneisen_parameter": -9.2, "slope_cm-1_per_GPa": -4.5, "kinetic_energy_and_motion": "O 100%"}, {"frequency_cm-1": 146, "symmetry": "A2u", "allowed_in": "infrared", "gruneisen_parameter": -2.1, "slope_cm-1_per_GPa": -1.2, "kinetic_energy_and_motion": "Ta 57%, O 25%, Nb 18%"}, {"frequency_cm-1": 163, "symmetry": "Eg", "allowed_in": "Raman", "gruneisen_parameter": 0.0, "slope_cm-1_per_GPa": 0.0, "kinetic_energy_and_motion": "Nb 91%"}, {"frequency_cm-1": 187, "symmetry": "A2g", "allowed_in": "neither Raman nor infrared", "gruneisen_parameter": -3.06, "slope_cm-1_per_GPa": -2.3, "kinetic_energy_and_motion": "O 100%"}, {"frequency_cm-1": 195, "symmetry": "B1u", "allowed_in": "neither Raman nor infrared", "gruneisen_parameter": 0.71, "slope_cm-1_per_GPa": 0.6, "kinetic_energy_and_motion": "Nb 76%, Ta 16%"}, {"frequency_cm-1": 212, "symmetry": "Eu", "allowed_in": "infrared", "gruneisen_parameter": 1.27, "slope_cm-1_per_GPa": 1.1, "kinetic_energy_and_motion": "Nb 54%, Ta 41%"}, {"frequency_cm-1": 223, "symmetry": "Eg", "allowed_in": "Raman", "gruneisen_parameter": 1.64, "slope_cm-1_per_GPa": 1.5, "kinetic_energy_and_motion": "Nb 87%"}, {"frequency_cm-1": 235, "symmetry": "A1u", "allowed_in": "neither Raman nor infrared", "gruneisen_parameter": -1.57, "slope_cm-1_per_GPa": -1.5, "kinetic_energy_and_motion": "O 100%"}, {"frequency_cm-1": 244, "symmetry": "Eu", "allowed_in": "infrared", "gruneisen_parameter": 1.51, "slope_cm-1_per_GPa": 1.5, "kinetic_energy_and_motion": "O 63%, Ta 23%"}, {"frequency_cm-1": 244, "symmetry": "A2u", "allowed_in": "infrared", "gruneisen_parameter": 1.8, "slope_cm-1_per_GPa": 1.8, "kinetic_energy_and_motion": "O 60%, Nb 39%; stretches Nb–O"}, {"frequency_cm-1": 246, "symmetry": "B2g", "allowed_in": "Raman", "gruneisen_parameter": 1.51, "slope_cm-1_per_GPa": 1.5, "kinetic_energy_and_motion": "Nb 98%"}, {"frequency_cm-1": 272, "symmetry": "Eg", "allowed_in": "Raman", "gruneisen_parameter": -0.97, "slope_cm-1_per_GPa": -1.1, "kinetic_energy_and_motion": "O 98%"}, {"frequency_cm-1": 287, "symmetry": "A1g", "allowed_in": "Raman", "gruneisen_parameter": 0.78, "slope_cm-1_per_GPa": 0.9, "kinetic_energy_and_motion": "Nb 98%"}, {"frequency_cm-1": 294, "symmetry": "Eu", "allowed_in": "infrared", "gruneisen_parameter": -0.41, "slope_cm-1_per_GPa": -0.5, "kinetic_energy_and_motion": "O 90%"}, {"frequency_cm-1": 307, "symmetry": "Eu", "allowed_in": "infrared", "gruneisen_parameter": 0.58, "slope_cm-1_per_GPa": 0.7, "kinetic_energy_and_motion": "Nb 48%, O 37%, Ta 15%"}, {"frequency_cm-1": 338, "symmetry": "B1u", "allowed_in": "neither Raman nor infrared", "gruneisen_parameter": 1.06, "slope_cm-1_per_GPa": 1.5, "kinetic_energy_and_motion": "O 87%; stretches Nb–O"}, {"frequency_cm-1": 347, "symmetry": "B2u", "allowed_in": "neither Raman nor infrared", "gruneisen_parameter": -0.03, "slope_cm-1_per_GPa": -0.1, "kinetic_energy_and_motion": "O 100%"}, {"frequency_cm-1": 359, "symmetry": "B1g", "allowed_in": "Raman", "gruneisen_parameter": -0.39, "slope_cm-1_per_GPa": -0.6, "kinetic_energy_and_motion": "O 100%"}, {"frequency_cm-1": 390, "symmetry": "B1u", "allowed_in": "neither Raman nor infrared", "gruneisen_parameter": 2.65, "slope_cm-1_per_GPa": 4.2, "kinetic_energy_and_motion": "O 98%; stretches Nb–O"}, {"frequency_cm-1": 393, "symmetry": "Eu", "allowed_in": "infrared", "gruneisen_parameter": 2.54, "slope_cm-1_per_GPa": 4.1, "kinetic_energy_and_motion": "O 92%; stretches Nb–O"}, {"frequency_cm-1": 395, "symmetry": "Eg", "allowed_in": "Raman", "gruneisen_parameter": 2.74, "slope_cm-1_per_GPa": 4.4, "kinetic_energy_and_motion": "O 90%; stretches Nb–O"}, {"frequency_cm-1": 406, "symmetry": "A2g", "allowed_in": "neither Raman nor infrared", "gruneisen_parameter": 0.09, "slope_cm-1_per_GPa": 0.1, "kinetic_energy_and_motion": "O 100%"}, {"frequency_cm-1": 409, "symmetry": "A2u", "allowed_in": "infrared", "gruneisen_parameter": 1.35, "slope_cm-1_per_GPa": 2.2, "kinetic_energy_and_motion": "O 99%; stretches Nb–O"}, {"frequency_cm-1": 435, "symmetry": "B2g", "allowed_in": "Raman", "gruneisen_parameter": 1.68, "slope_cm-1_per_GPa": 3.0, "kinetic_energy_and_motion": "O 99%; stretches Nb–O"}, {"frequency_cm-1": 448, "symmetry": "Eg", "allowed_in": "Raman", "gruneisen_parameter": 1.52, "slope_cm-1_per_GPa": 2.8, "kinetic_energy_and_motion": "O 92%; stretches Nb–O"}, {"frequency_cm-1": 451, "symmetry": "A1g", "allowed_in": "Raman", "gruneisen_parameter": 1.95, "slope_cm-1_per_GPa": 3.6, "kinetic_energy_and_motion": "O 99%; stretches Nb–O"}, {"frequency_cm-1": 451, "symmetry": "Eu", "allowed_in": "infrared", "gruneisen_parameter": 2.33, "slope_cm-1_per_GPa": 4.3, "kinetic_energy_and_motion": "O 92%; stretches Ta–O and Nb–O"}, {"frequency_cm-1": 514, "symmetry": "B1u", "allowed_in": "neither Raman nor infrared", "gruneisen_parameter": 1.87, "slope_cm-1_per_GPa": 3.9, "kinetic_energy_and_motion": "O 95%; stretches Ta–O and Nb–O"}, {"frequency_cm-1": 530, "symmetry": "Eg", "allowed_in": "Raman", "gruneisen_parameter": 1.88, "slope_cm-1_per_GPa": 4.1, "kinetic_energy_and_motion": "O 97%; stretches Ta–O and Nb–O"}, {"frequency_cm-1": 536, "symmetry": "A2u", "allowed_in": "infrared", "gruneisen_parameter": 2.61, "slope_cm-1_per_GPa": 5.7, "kinetic_energy_and_motion": "O 95%; stretches Nb–O"}, {"frequency_cm-1": 602, "symmetry": "A1g", "allowed_in": "Raman", "gruneisen_parameter": 1.49, "slope_cm-1_per_GPa": 3.7, "kinetic_energy_and_motion": "O 100%; stretches Ta–O and Nb–O"}, {"frequency_cm-1": 605, "symmetry": "B2g", "allowed_in": "Raman", "gruneisen_parameter": 1.7, "slope_cm-1_per_GPa": 4.2, "kinetic_energy_and_motion": "O 100%; stretches Nb–O and Ta–O"}, {"frequency_cm-1": 701, "symmetry": "Eu", "allowed_in": "infrared", "gruneisen_parameter": 1.94, "slope_cm-1_per_GPa": 5.5, "kinetic_energy_and_motion": "O 92%; stretches Nb–O and Ta–O"}, {"frequency_cm-1": 826, "symmetry": "A1g", "allowed_in": "Raman", "gruneisen_parameter": 1.47, "slope_cm-1_per_GPa": 5.0, "kinetic_energy_and_motion": "O 99%; stretches Nb–O and Ta–O"}, {"frequency_cm-1": 844, "symmetry": "B2g", "allowed_in": "Raman", "gruneisen_parameter": 1.55, "slope_cm-1_per_GPa": 5.3, "kinetic_energy_and_motion": "O 99%; stretches Nb–O and Ta–O"}], "bulk_modulus_GPa": 245, "percent_change_of_axes_for_1_percent_of_volume": {"a": 0.32, "c": 0.36}}, "structure": {"cell": {"a": 4.923, "c": 8.823}, "sites": [["Ta", "2a", 0, 0, 0], ["Nb", "4e", 0, 0, 0.3492], ["O", "4f", 0.2798, 0.2798, 0], ["O", "8j", 0.2983, 0.2983, 0.3363]], "relaxed_in": "r²SCAN", "starting_structure": "a calculated one from the Alexandria database"}, "ground_state": {"method": "r²SCAN", "program": "dft", "energy_above_hull_meV_per_atom": 37, "magnetic_order": "none"}, "notes_on_the_results": {"notes": ["If it's really a metal, free electrons largely hide the infrared lines.", "Its harmonic spectrum, by frozen waves, has a mode of 67i cm⁻¹ at X, so the crystal may distort at 0 K, and all of this is for the undistorted structure."]}, "run_times": {"this_property": ["r²SCAN relaxation in a fixed cell, 5 runs (18 atoms, 392 k-points): from 9 s (2 steps) to 31 s (4 steps) on 16 vCPUs, summing to 86 s.", "r²SCAN DFPT Γ-point phonons with their ground state, 3 runs (18 atoms, 392 k-points): 10 to 17 min each on 16 vCPUs (AMD EPYC), summing to 39 min.", "Together these used 11 vCPU-hours."]}}